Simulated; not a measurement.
{"material": "amorphous SiO₂/largely crystalline HfO₂ with an oxide layer of Pa", "family": "dipole layers between amorphous silica and largely crystalline hafnia", "design": {"dopant": "Pa", "codopant": null, "share": 50}, "added_cations_1e14_per_cm2": {"Pa": 7.26}, "method": "Learned potentials made this structure. NEP89 quenched the two films, and PET-MAD relaxed them, and then, with every mass set to 25 u, melted the middle of the stack at 5000 K, held it at 3200 K for 4.5 ps, cooled it to 1400 K in 9 ps and then to 100 K, and relaxed it. r²SCAN at 500 eV (PAW, Γ point, dipole correction) then relaxed it for up to 12 steps, towards 0.12 eV/Å. Atoms tagged 0 stayed where the potentials put them, and those tagged 2 moved as one body. The undoped stacks' and crystalline oxides' values were calculated beforehand in the DFT code, with the same PAW files. A threshold shift is the vacuum step of a blank, which is the same stack with a layer of HfO₂, less this stack's.", "check_against_measurements": "This method missed its check: for six elements, differences between mean shifts were 0.32 V off, where 0.25 was allowed and predicting no change gives 0.44. That supports a large change's direction, and not its size. The other quantities are unchecked. No measured shift was compared for Pa.", "limits": "There is no silicon channel, gate metal or fixed charge, and the layer was put at the interface by hand. The potentials have no explicit long-range electrostatics. PET-MAD's energies favour large dipoles more than r²SCAN's do, so it probably exaggerates differences between layers. The slab's free faces can set its gap. The melt's height is fixed by an assumed volume for each oxide, which the added thickness mostly repeats.", "note": "This is one small glass. Its step scatters from glass to glass by 0.6 to 1.2 V, depending on the layer, so only the mean of many is a prediction. A state's shares are as the DFT code divides it among the atoms, and another division would give other shares.", "zero_of_the_shifts": "The blank only adds HfO₂ to HfO₂, which should shift nothing, yet its vacuum step lies 0.26 ± 0.05 V from that of the stack with no layer, for an unknown cause. So the zero of these shifts is unsure by about that much, and those from the blank were mostly more negative than the measured ones.", "threshold_shift_of_all_cells_V": {"mean": -0.263, "standard_error": 0.056, "cells": 127, "mean_from_the_stack_with_no_layer": 0.001}, "r2SCAN": {"vacuum_step_hafnia_less_silica_eV": -1.685, "slab_gap_eV": 2.838, "highest_filled_state_shares": {"Si": 0.01, "O": 0.91, "Hf": 0.01, "Pa": 0.07}, "lowest_empty_state_shares": {"Si": 0.0, "O": 0.1, "Hf": 0.02, "Pa": 0.88}, "threshold_shift_V": 0.444, "largest_force_left_eV_per_angstrom": 0.114, "dopants": {"Pa": {"effective_coordination_number": 5.42, "oxygen_bond_angstrom": 2.192, "share_of_its_oxygens_on_Si": 0.39, "share_of_its_oxygens_on_Hf": 0.39}}, "Si_O_Si_bridges": 42, "oxygens_on_one_Si": 13, "O_O_bonds": 0}, "structure_from_the_learned_potentials": {"cell_angstrom": [10.5, 10.5, 30.0], "elements": "Si Si O O O O Si Si O Si Si Si O O Si O O O O O Si Si Si O Si Si O O Si Si O Si O O O O O Si Si O O O O O O O O O O O Si O Si O O O Si O O O Si O O O O O O O O Si Si O O O O O Hf Hf Hf O O O Hf O O O O O Hf O Hf O Hf O O O O Hf O O Hf O Hf Hf Hf O O Hf Hf O Hf O O O O O Hf O O O O O Hf Hf Hf O Hf O Hf O O O O O O Hf O O O O O Hf O Hf Pa O O O O O O O O O Pa O O Pa Pa Pa O O O O O O Pa Pa O O Pa O", "tags": "1110111010001000001010101001111100010000111001100100101001011110011001011121111112121222212121211222122211121122221211122121211222111122222211211111111111111111111111111111", "positions_angstrom": [[2.15, 8.531, 12.665], [8.044, 1.12, 9.343], [2.201, 5.813, 9.719], [2.651, 1.291, 7.349], [3.682, 8.142, 13.066], [1.405, 7.119, 12.333], [4.704, 7.588, 11.941], [8.625, 1.405, 6.24], [9.109, 3.362, 13.464], [2.862, 2.906, 7.28], [1.826, 6.92, 8.633], [10.411, 3.842, 6.19], [5.654, 4.435, 10.294], [6.499, 3.457, 7.513], [7.624, 4.631, 7.557], [4.256, 3.054, 6.358], [7.015, 5.874, 6.733], [8.949, 10.359, 5.817], [9.632, 9.156, 11.741], [7.37, 8.236, 5.692], [9.257, 0.21, 12.075], [3.783, 0.12, 7.387], [2.404, 4.26, 10.119], [3.461, 9.398, 6.356], [8.933, 7.765, 11.28], [7.291, 8.768, 8.898], [8.755, 1.414, 7.883], [3.728, 0.294, 18.606], [10.248, 2.257, 13.888], [7.204, 3.993, 10.263], [0.381, 8.85, 16.224], [4.916, 4.455, 11.726], [2.096, 7.242, 5.487], [6.136, 8.044, 8.008], [7.091, 1.838, 5.754], [8.606, 6.991, 12.697], [9.135, 4.276, 7.103], [0.604, 6.722, 5.974], [6.324, 7.329, 6.544], [3.176, 3.6, 8.738], [1.093, 3.18, 14.029], [7.575, 5.342, 17.188], [7.257, 2.426, 9.856], [7.843, 4.937, 9.121], [9.776, 2.42, 5.608], [7.698, 8.014, 10.256], [1.675, 8.371, 9.312], [1.421, 3.504, 6.773], [3.222, 7.095, 7.809], [7.894, 4.268, 11.714], [3.409, 7.758, 6.331], [8.639, 8.682, 7.939], [7.387, 3.703, 13.31], [4.869, 7.239, 5.823], [4.17, 7.972, 10.46], [10.0, 7.893, 5.709], [8.78, 8.806, 6.29], [2.37, 9.571, 11.386], [7.026, 10.352, 9.146], [3.077, 6.018, 14.939], [1.697, 9.497, 15.508], [5.222, 0.674, 15.662], [0.952, 4.033, 10.882], [5.224, 0.85, 7.162], [3.758, 9.966, 8.848], [9.918, 6.621, 10.665], [3.394, 4.014, 11.399], [0.204, 5.249, 5.353], [0.657, 6.54, 7.591], [3.011, 9.042, 9.976], [5.748, 2.313, 6.641], [9.041, 0.808, 10.569], [1.039, 7.76, 19.049], [8.651, 4.019, 19.343], [7.925, 2.488, 24.641], [6.352, 2.51, 20.963], [2.206, 5.992, 19.068], [4.827, 4.139, 20.583], [4.921, 7.705, 20.452], [8.979, 1.494, 19.25], [8.483, 7.527, 15.539], [2.675, 5.993, 24.635], [7.543, 5.914, 19.265], [10.367, 2.491, 24.584], [6.334, 7.68, 18.94], [7.927, 5.987, 24.636], [2.669, 9.492, 24.639], [10.321, 7.744, 22.627], [9.072, 7.74, 24.214], [7.205, 5.08, 14.244], [6.485, 9.488, 23.114], [0.575, 2.513, 20.974], [9.073, 0.737, 24.216], [8.003, 2.523, 17.085], [7.598, 4.235, 22.824], [7.016, 2.631, 14.618], [8.91, 7.471, 18.595], [3.819, 0.74, 24.214], [5.071, 0.738, 22.629], [7.6, 0.736, 22.828], [10.109, 7.743, 20.468], [5.072, 7.738, 22.627], [3.819, 7.741, 24.211], [3.821, 4.24, 24.216], [10.333, 0.678, 20.454], [1.547, 6.405, 16.983], [5.467, 2.564, 17.609], [1.236, 5.993, 23.108], [3.762, 7.019, 16.595], [10.219, 4.292, 16.505], [6.485, 5.987, 23.113], [7.599, 7.74, 22.826], [5.071, 4.239, 22.631], [10.322, 0.74, 22.628], [8.966, 6.082, 20.746], [10.368, 5.992, 24.581], [7.494, 9.378, 18.982], [6.212, 9.368, 20.925], [3.669, 9.438, 20.739], [2.349, 7.744, 22.82], [2.35, 0.743, 22.823], [1.015, 9.466, 20.974], [6.484, 2.486, 23.114], [7.168, 2.511, 18.991], [1.233, 9.493, 23.109], [8.993, 9.483, 20.338], [4.834, 0.676, 20.443], [10.363, 9.493, 24.583], [1.236, 2.492, 23.111], [2.674, 2.492, 24.64], [1.017, 6.036, 20.975], [3.572, 7.769, 18.7], [6.24, 6.053, 20.986], [9.791, 1.553, 15.32], [5.11, 9.488, 24.582], [9.072, 4.237, 24.211], [5.116, 2.488, 24.588], [5.118, 5.992, 24.587], [7.92, 9.489, 24.647], [2.35, 4.242, 22.824], [3.704, 5.834, 20.462], [10.252, 4.373, 20.54], [10.322, 4.238, 22.626], [2.292, 9.44, 19.246], [6.074, 4.271, 16.297], [0.223, 5.864, 14.461], [4.172, 3.462, 15.53], [5.536, 6.518, 15.862], [6.125, 8.202, 12.333], [6.536, 9.138, 14.873], [0.942, 0.455, 18.811], [7.935, 10.07, 17.138], [3.598, 5.246, 17.647], [1.493, 9.274, 13.919], [10.036, 6.901, 16.531], [5.762, 3.529, 12.74], [4.902, 5.997, 12.267], [2.007, 4.468, 15.576], [10.149, 2.482, 17.372], [6.852, 7.279, 14.134], [10.441, 1.102, 12.76], [6.378, 0.6, 19.11], [8.057, 0.298, 13.181], [6.102, 4.397, 19.044], [1.849, 2.83, 17.02], [3.846, 2.459, 20.354], [0.049, 5.45, 12.347], [7.424, 0.552, 15.3], [3.013, 8.793, 16.159], [1.989, 0.559, 15.818], [3.741, 1.488, 16.726], [0.901, 4.47, 18.937]]}, "structure_after_r2SCAN": {"cell_angstrom": [10.5, 10.5, 30.0], "elements": "Si Si O O O O Si Si O Si Si Si O O Si O O O O O Si Si Si O Si Si O O Si Si O Si O O O O O Si Si O O O O O O O O O O O Si O Si O O O Si O O O Si O O O O O O O O Si Si O O O O O Hf Hf Hf O O O Hf O O O O O Hf O Hf O Hf O O O O Hf O O Hf O Hf Hf Hf O O Hf Hf O Hf O O O O O Hf O O O O O Hf Hf Hf O Hf O Hf O O O O O O Hf O O O O O Hf O Hf Pa O O O O O O O O O Pa O O Pa Pa Pa O O O O O O Pa Pa O O Pa O", "tags": "1110111010001000001010101001111100010000111001100100101001011110011001011121111112121222212121211222122211121122221211122121211222111122222211211111111111111111111111111111", "positions_angstrom": [[2.172, 8.456, 12.577], [8.05, 1.109, 9.323], [2.2, 5.806, 9.711], [2.651, 1.291, 7.349], [3.697, 8.085, 13.014], [1.451, 7.044, 12.204], [4.735, 7.567, 11.886], [8.625, 1.405, 6.24], [9.15, 3.292, 13.285], [2.862, 2.906, 7.28], [1.826, 6.92, 8.633], [10.411, 3.842, 6.19], [5.632, 4.413, 10.22], [6.499, 3.457, 7.513], [7.624, 4.631, 7.557], [4.256, 3.054, 6.358], [7.015, 5.874, 6.733], [8.949, 10.359, 5.817], [9.742, 9.121, 11.642], [7.37, 8.236, 5.692], [9.381, 0.179, 11.964], [3.783, 0.12, 7.387], [2.409, 4.25, 10.082], [3.461, 9.398, 6.356], [9.016, 7.745, 11.171], [7.291, 8.768, 8.898], [8.755, 1.414, 7.883], [3.916, 0.085, 18.341], [10.342, 2.244, 13.712], [7.182, 3.972, 10.214], [0.476, 8.681, 16.166], [4.925, 4.445, 11.663], [2.096, 7.242, 5.487], [6.136, 8.044, 8.008], [7.091, 1.838, 5.754], [8.691, 6.942, 12.574], [9.135, 4.276, 7.103], [0.604, 6.722, 5.974], [6.324, 7.329, 6.544], [3.176, 3.6, 8.738], [1.144, 3.231, 13.778], [7.782, 5.256, 16.971], [7.254, 2.399, 9.866], [7.843, 4.937, 9.121], [9.776, 2.42, 5.608], [7.725, 8.005, 10.24], [1.671, 8.372, 9.304], [1.421, 3.504, 6.773], [3.222, 7.095, 7.809], [7.892, 4.296, 11.643], [3.409, 7.758, 6.331], [8.639, 8.682, 7.939], [7.421, 3.647, 13.186], [4.869, 7.239, 5.823], [4.174, 7.943, 10.418], [10.0, 7.893, 5.709], [8.78, 8.806, 6.29], [2.396, 9.558, 11.365], [7.026, 10.352, 9.146], [3.279, 5.901, 14.712], [1.743, 9.362, 15.408], [5.304, 0.51, 15.37], [0.951, 3.97, 10.796], [5.224, 0.85, 7.162], [3.758, 9.966, 8.848], [9.983, 6.596, 10.552], [3.388, 4.048, 11.379], [0.204, 5.249, 5.353], [0.657, 6.54, 7.591], [3.021, 9.028, 9.95], [5.748, 2.313, 6.641], [9.111, 0.787, 10.485], [1.191, 7.536, 18.797], [8.818, 3.813, 19.111], [8.069, 2.27, 24.372], [6.52, 2.354, 20.699], [2.339, 5.778, 18.812], [5.012, 3.927, 20.309], [5.07, 7.484, 20.195], [9.196, 1.336, 18.958], [8.652, 7.404, 15.292], [2.819, 5.774, 24.366], [7.712, 5.716, 19.024], [10.51, 2.273, 24.315], [6.466, 7.462, 18.686], [8.071, 5.768, 24.367], [2.812, 9.274, 24.37], [10.464, 7.525, 22.358], [9.215, 7.522, 23.945], [7.27, 4.993, 14.159], [6.628, 9.27, 22.845], [0.746, 2.306, 20.72], [9.216, 0.519, 23.947], [8.151, 2.49, 16.86], [7.742, 4.016, 22.555], [7.058, 2.579, 14.486], [9.041, 7.321, 18.394], [3.962, 0.521, 23.945], [5.214, 0.52, 22.36], [7.744, 0.517, 22.559], [10.265, 7.557, 20.21], [5.215, 7.519, 22.358], [3.962, 7.522, 23.942], [3.965, 4.022, 23.947], [10.524, 0.476, 20.177], [1.711, 6.194, 16.746], [5.655, 2.3, 17.324], [1.379, 5.774, 22.839], [3.911, 6.904, 16.387], [10.405, 4.221, 16.284], [6.629, 5.768, 22.844], [7.743, 7.521, 22.557], [5.214, 4.02, 22.362], [10.466, 0.521, 22.359], [9.139, 5.883, 20.494], [10.511, 5.774, 24.312], [7.651, 9.152, 18.753], [6.37, 9.126, 20.665], [3.822, 9.223, 20.47], [2.492, 7.525, 22.551], [2.494, 0.524, 22.554], [1.18, 9.252, 20.701], [6.628, 2.267, 22.845], [7.34, 2.271, 18.75], [1.376, 9.274, 22.84], [9.164, 9.317, 20.079], [4.971, 0.458, 20.188], [10.507, 9.274, 24.314], [1.379, 2.273, 22.842], [2.817, 2.274, 24.371], [1.183, 5.814, 20.699], [3.726, 7.551, 18.465], [6.391, 5.808, 20.711], [9.941, 1.549, 15.157], [5.253, 9.27, 24.312], [9.216, 4.018, 23.942], [5.259, 2.27, 24.319], [5.261, 5.774, 24.318], [8.064, 9.27, 24.378], [2.493, 4.023, 22.555], [3.864, 5.595, 20.164], [10.412, 4.166, 20.297], [10.465, 4.019, 22.357], [2.457, 9.227, 18.969], [6.224, 4.134, 16.173], [0.335, 5.834, 14.319], [4.256, 3.267, 15.385], [5.708, 6.427, 15.72], [6.151, 8.187, 12.287], [6.75, 9.061, 14.734], [1.167, 0.274, 18.573], [8.026, 9.987, 16.96], [3.784, 5.08, 17.34], [1.464, 9.136, 13.836], [10.151, 6.695, 16.319], [5.779, 3.493, 12.646], [4.984, 5.98, 12.221], [2.227, 4.353, 15.356], [10.304, 2.444, 17.182], [6.968, 7.195, 13.991], [10.582, 1.075, 12.608], [6.563, 0.395, 18.944], [8.204, 0.285, 13.091], [6.266, 4.181, 18.707], [1.989, 2.696, 16.728], [4.014, 2.258, 20.086], [0.08, 5.405, 12.216], [7.474, 0.481, 15.151], [3.076, 8.677, 16.053], [2.074, 0.425, 15.639], [3.851, 1.319, 16.511], [1.048, 4.225, 18.671]]}, "run_times": ["melt and quench of 2 cells with the learned potential PET-MAD, 64 runs (172 atoms): 2,159 to 5,336 s each on 4 vCPUs (AMD EPYC, Intel Xeon).", "r²SCAN relaxation, 128 runs (172 atoms): 265 to 5,356 s each on 16 vCPUs (AMD EPYC, Intel Xeon).", "HSE06 single point, 4 runs (172 atoms): 489 to 1,378 s each on 16 vCPUs (AMD EPYC, Intel Xeon)."]}